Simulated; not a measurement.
{"formula": "DyNiP", "space_group": "P6_3/mmc", "property": "surface energy and work function", "of": {"face": "(0 0 0 1)", "termination": "half a plane of Dy, with Ni at 1.88 Å beneath it as cut"}, "method": {"name": "r²SCAN on a slab", "program": "our DFT code", "known_error": "In our r²SCAN tests, work functions were 0.2 eV too low on average and up to 0.7 (37 faces of 16 crystals), and five elements' mean surface energies within 21% of measurement; compounds' are untested."}, "notes": ["The slab has no spin, so any moment that Ni would take up at the face is left out.", "The surface stress is rough: in our test on one face of a metal, it went from 0.8 to 1.9 N/m with the mesh and the thickness.", "The cut leaves half of one plane on each side, and a face that ends in a whole plane can have very different values.", "The cut breaks 23.1 Dy–Ni (2.92 Å) and 23.1 Dy–P (2.97 Å) bonds per nm², for the two new faces together.", "The slab is bare and stoichiometric. A learned potential (PET-OMat) chose its cut and starting positions, from which r²SCAN relaxed it. A reconstruction may have been missed, and no other thickness was tried.", "The remaining notes are on the crystal's structure and ground state.", "Dy is calculated as trivalent, with its 4f electrons held in the core, so their moment and levels are left out. Its PAW file is pslibrary's, regenerated with an added f projector that was set by agreement with VASP."], "structure": {"cell": {"a": 3.872, "c": 15.427}, "sites": [["Dy", "2a", 0, 0, 0], ["Dy", "2b", 0, 0, 0.25], ["Ni", "4f", "1/3", "2/3", 0.1284], ["P", "4f", "1/3", "2/3", 0.623]], "relaxed_in": "r²SCAN", "starting_structure": "a calculated one from the Materials Project", "slab": {"atoms": 24, "thickness_A": 15.4, "surface_cell": {"a": 3.87, "b": 6.71, "gamma": 90.0}}}, "values": {"surface_energy_J_per_m2": 1.94, "work_function_eV": 2.56, "tensile_surface_stress_averaged_over_directions_N_per_m": -0.1, "outer_atoms_move_out_from_slab_middle_A": {"Dy": -0.35}}, "ground_state": {"method": "r²SCAN", "program": "our DFT code", "energy_above_hull_meV_per_atom": 0, "magnetic_order_without_4f_moments": "none"}, "notes_on_the_results": {"notes": ["Another cut of this face gives 1.91 J/m², as the mean of its two sides.", "Another cut of this face gives 1.98 J/m²."]}, "run_times": {"this_property": ["The learned potential PET-OMat, first guess at the structure, which DFT may not use (12 atoms): 7 s on 4 vCPUs (AMD EPYC).", "The learned potential PET-OMat, screening and relaxations of candidate slabs, 3 runs (at most 112 atoms): from 20 s (1 face) to 3.3 min (14 faces) on 16 vCPUs, summing to 4.3 min.", "Our DFT code, r²SCAN relaxation in a fixed cell, 6 runs (cell with vacuum): from 14 s (12 atoms, 100 k-points, 5 steps) to 2.0 min (60 atoms, 20 k-points, 5 steps) on 16 vCPUs (AMD EPYC), summing to 7.0 min.", "Our DFT code, r²SCAN single point, 8 runs: from 41 s (12 atoms, 1,120 k-points) to 2.4 min (48 atoms, 56 k-points, cell with vacuum) on 16 vCPUs (AMD EPYC), summing to 11 min.", "Our DFT code, r²SCAN single point, 2 runs (12 atoms): 21 s (980 k-points) and 30 s (196 k-points, cell with vacuum) on 4 vCPUs (AMD EPYC).", "Together these used 6.1 vCPU-hours.", "These runs were for 6 cuts of its faces together."]}}